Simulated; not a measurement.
{"formula": "Cr(SO4)2", "space_group": "C2/m", "property": "plasma frequency and Fermi velocity", "method": {"name": "r²SCAN+U+rVV10 (U = 1 eV on Cr)", "program": "The DFT code and BoltzTraP2 26.3.1", "known_error": "In our tests on 28 metals, its plasma frequencies missed the measured ones by 13% in the median and were mostly too high, most of all in the magnets Fe and FeSn, at 1.7 and 2.6 times the measured."}, "notes": ["BoltzTraP2 interpolated the bands from 9232 irreducible k-points. The sums over the Fermi surface are at 300 K, without spin–orbit coupling. The plasma frequency is Drude's, unscreened. All electrons are taken to have one mean free path λ, which isn't calculated. Correlations that make electrons heavier are left out.", "These figures depend on the U, and this method can leave a real Mott insulator metallic.", "These are the figures of the magnetic order that is given, and can change much with that order.", "The remaining notes are on the crystal's structure and ground state.", "r²SCAN+U+rVV10 can choose the wrong magnetic order, or give one to a crystal that really has none."], "caution": "Some of these results are doubtful; see the notes after them.", "values": {"plasma_frequency_eV": 0.95, "rms_fermi_velocity_1e5_m_per_s": 1.55, "resistivity_times_mean_free_path_1e-16_ohm_m2": 96.3, "lowest_plasma_frequency_eV": 0.26, "highest_plasma_frequency_eV": 1.6, "resistivity_times_mean_free_path_along_best_axis_1e-16_ohm_m2": 36.6, "resistivity_times_mean_free_path_along_worst_axis_1e-16_ohm_m2": 621, "spin_polarisation_of_current_percent": 100}, "structure": {"cell": {"a": 9.007, "b": 6.751, "c": 4.52, "beta": 98.8}, "sites": [["Cr", "2a", 0, 0, 0], ["S", "4i", 0.2009, 0, 0.6551], ["O", "4i", 0.1643, 0, 0.3218], ["O", "4i", 0.3586, 0, 0.7458], ["O", "8j", 0.1178, 0.171, 0.7761]], "relaxed_in": "r²SCAN+U+rVV10 (U = 1 eV on Cr)", "starting_structure": "a calculated one from the Alexandria database"}, "ground_state": {"method": "r²SCAN+U+rVV10", "program": "dft", "energy_above_hull_meV_per_atom": 120, "magnetic_order": "ferromagnetic", "kind_of_order_is_decided_in_this_method": false}, "notes_on_the_results": {"notes": ["The plasma frequency is 1.60 eV along c, 0.32 normal to the bc plane and 0.26 along b, with a root mean square of 0.95.", "The resistivity times λ is 36.6 × 10⁻¹⁶ Ω m² along c, 451 normal to the bc plane and 621 along b, with a harmonic mean of 96.3.", "The mean plasma frequency is 0.95 eV for the majority spin and 0.00 eV for the minority spin, which add in squares. In these sums the two spins have 0.18 and 0.00 states per eV and atom. With one relaxation time, the current's spin polarisation is 100%, in favour of the majority spin.", "Its free electrons move almost only along one direction. Such a metal often opens a gap by a Peierls distortion, which needs a larger cell or less symmetry than the relaxation allows.", "In this method it has few carriers, whose number rests on a slight overlap of the bands, so these figures are only rough.", "The remaining notes are on the crystal's structure and ground state.", "The crystal's relaxation moved far from the starting structure.", "The magnetic order is undecided, since the lowest states are too close to rank with confidence.", "The crystal comes out as a metal with its U, which suits insulators: a U favours moments, and an order of charges or orbitals that would open a gap can be missed."]}, "run_times": {"this_property": ["r²SCAN+U+rVV10 single point with band energies, 22 runs (11 atoms, 720 k-points, spin-polarised): from 21 s (bands at 150 k-points) to 99 s (bands at 923 k-points) on 16 vCPUs, summing to 16 min.", "BoltzTraP2, band interpolation and Boltzmann transport, 3 runs (11 atoms, 3 bands): from 2 s (150 irreducible k-points) to 5 s (1,098 irreducible k-points) on 4 vCPUs (Intel Xeon), summing to 9 s.", "BoltzTraP2, band interpolation and Boltzmann transport, 2 runs (11 atoms, 3 bands): 22 s (3,186 irreducible k-points) and 4.7 min (9,232 irreducible k-points) on 32 vCPUs (AMD EPYC).", "Together these used 6.9 vCPU-hours."]}}